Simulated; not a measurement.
{"material": "amorphous SiO₂/largely crystalline HfO₂ with an oxide layer of 75% Al and 25% Li", "family": "dipole layers between amorphous silica and largely crystalline hafnia", "design": {"dopant": "Al", "codopant": "Li", "share": 25}, "added_cations_1e14_per_cm2": {"Al": 5.44, "Li": 1.81}, "method": "Learned potentials made this structure. NEP89 quenched the two films, and PET-MAD relaxed them, and then, with every mass set to 25 u, melted the middle of the stack at 5000 K, held it at 3200 K for 4.5 ps, cooled it to 1400 K in 9 ps and then to 100 K, and relaxed it. r²SCAN at 500 eV (PAW, Γ point, dipole correction) then relaxed it for up to 12 steps, towards 0.12 eV/Å. Atoms tagged 0 stayed where the potentials put them, and those tagged 2 moved as one body. The undoped stacks' and crystalline oxides' values were calculated beforehand in the DFT code, with the same PAW files. A threshold shift is the vacuum step of a blank, which is the same stack with a layer of HfO₂, less this stack's.", "check_against_measurements": "This method missed its check: for six elements, differences between mean shifts were 0.32 V off, where 0.25 was allowed and predicting no change gives 0.44. That supports a large change's direction, and not its size. The other quantities are unchecked. Measured with Al alone, in other stacks: +40 mV for each 10¹⁴/cm² (Suarez-Segovia et al., IEEE Electron Device Letters), and +0.12 V for 0.56 nm of its oxide (Zheng et al., IEEE Transactions on Electron Devices, 2022). No measured shift was compared for Li.", "limits": "There is no silicon channel, gate metal or fixed charge, and the layer was put at the interface by hand. The potentials have no explicit long-range electrostatics. PET-MAD's energies favour large dipoles more than r²SCAN's do, so it probably exaggerates differences between layers. The slab's free faces can set its gap. The melt's height is fixed by an assumed volume for each oxide, which the added thickness mostly repeats.", "note": "This is one small glass. Its step scatters from glass to glass by 0.6 to 1.2 V, depending on the layer, so only the mean of many is a prediction. A state's shares are as the DFT code divides it among the atoms, and another division would give other shares.", "zero_of_the_shifts": "The blank only adds HfO₂ to HfO₂, which should shift nothing, yet its vacuum step lies 0.26 ± 0.05 V from that of the stack with no layer, for an unknown cause. So the zero of these shifts is unsure by about that much, and those from the blank were mostly more negative than the measured ones.", "threshold_shift_of_all_cells_V": {"mean": -0.305, "standard_error": 0.081, "cells": 128, "mean_from_the_stack_with_no_layer": -0.041}, "r2SCAN": {"vacuum_step_hafnia_less_silica_eV": -0.55, "slab_gap_eV": 4.254, "highest_filled_state_shares": {"O": 0.96, "Si": 0.0, "Hf": 0.03, "Al": 0.01, "Li": 0.0}, "lowest_empty_state_shares": {"O": 0.43, "Si": 0.02, "Hf": 0.54, "Al": 0.01, "Li": 0.0}, "threshold_shift_V": -0.95, "largest_force_left_eV_per_angstrom": 0.066, "dopants": {"Al": {"effective_coordination_number": 3.96, "oxygen_bond_angstrom": 1.772, "share_of_its_oxygens_on_Si": 0.19, "share_of_its_oxygens_on_Hf": 0.86}, "Li": {"effective_coordination_number": 3.13, "oxygen_bond_angstrom": 2.028, "share_of_its_oxygens_on_Si": 0.86, "share_of_its_oxygens_on_Hf": 0.29}}, "Si_O_Si_bridges": 45, "oxygens_on_one_Si": 7, "O_O_bonds": 0}, "structure_from_the_learned_potentials": {"cell_angstrom": [10.5, 10.5, 28.0], "elements": "O Si O O O O Si O O O Si O O O Si O O Si O Si O Si O O O Si O Si Si O Si Si O O O O Si O O O O O Si O O O O O Si Si Si Si O O O O O O O O Si O O Si Si Si O O Si O Si O O Hf O Hf Hf Hf Hf O Hf O Hf Hf O O Hf O Hf O Hf O Hf O O Hf O O O Hf O Hf O O O O O O O O O O Hf O O O O O O O O O O O Hf Hf Hf O Hf O O Hf O O O O Hf O Hf O Hf O O O O Al Al O O Li O O O Al O Al O Al O Al Li O", "tags": "010100001001101001000101011101000010001111011110110101011011111010010011112211221221121212112222111112212221122121222111122212211112121112222121111111111111111111", "positions_angstrom": [[2.121, 7.28, 5.179], [6.84, 9.078, 9.737], [10.264, 1.556, 7.914], [6.407, 3.652, 13.242], [2.691, 8.242, 7.668], [8.355, 8.876, 6.734], [4.831, 10.38, 6.063], [0.05, 10.174, 5.953], [7.536, 1.482, 12.101], [6.27, 8.581, 8.301], [0.687, 0.964, 6.69], [5.85, 9.198, 13.552], [1.362, 2.283, 9.828], [10.127, 7.461, 5.55], [2.415, 7.715, 11.109], [0.096, 8.623, 7.966], [5.405, 4.219, 6.329], [4.659, 6.038, 9.979], [1.073, 3.748, 7.519], [0.381, 2.865, 8.673], [3.674, 9.359, 5.484], [8.6, 3.912, 10.264], [3.021, 3.514, 5.656], [10.09, 10.015, 13.597], [0.8, 4.905, 5.195], [7.802, 2.881, 12.966], [2.067, 7.202, 17.674], [4.206, 1.224, 11.029], [0.868, 6.426, 5.763], [7.963, 5.328, 9.846], [1.425, 3.586, 5.943], [3.498, 0.993, 8.285], [4.831, 1.484, 5.589], [4.603, 10.494, 7.655], [7.56, 0.026, 9.789], [6.742, 6.724, 6.572], [9.913, 8.779, 6.504], [4.023, 2.496, 7.887], [3.359, 0.549, 9.825], [3.724, 4.89, 10.681], [1.134, 1.111, 12.206], [5.917, 6.373, 10.968], [6.857, 8.356, 6.815], [3.658, 7.322, 10.029], [3.638, 8.239, 12.315], [9.982, 3.909, 9.466], [5.655, 9.14, 10.828], [1.055, 6.288, 7.381], [2.749, 4.89, 11.989], [7.536, 6.506, 10.859], [1.317, 7.613, 8.271], [1.039, 10.115, 12.896], [0.813, 2.128, 5.54], [1.262, 8.898, 11.742], [2.126, 0.716, 7.433], [4.307, 0.251, 12.302], [3.308, 2.407, 11.613], [6.137, 9.443, 5.819], [7.806, 2.627, 9.682], [1.246, 7.413, 9.879], [4.944, 9.236, 12.276], [8.708, 3.738, 11.865], [3.63, 4.571, 13.318], [5.452, 5.758, 6.942], [7.161, 1.421, 10.525], [3.242, 7.932, 6.151], [4.287, 6.706, 6.335], [5.577, 1.688, 10.395], [4.372, 2.923, 6.344], [5.309, 5.519, 8.549], [1.693, 2.39, 11.398], [7.955, 7.966, 10.194], [4.623, 9.743, 19.226], [9.64, 3.071, 18.711], [2.726, 3.291, 20.8], [4.477, 4.705, 21.286], [2.522, 7.689, 14.214], [9.355, 8.62, 18.541], [4.476, 9.952, 21.299], [6.231, 5.817, 21.006], [4.68, 5.543, 17.391], [9.725, 3.288, 20.804], [0.976, 4.703, 21.286], [8.102, 5.719, 17.422], [9.39, 3.983, 16.981], [2.726, 0.565, 21.003], [9.502, 9.128, 15.295], [4.475, 8.579, 22.771], [6.131, 8.288, 15.32], [7.972, 3.33, 22.759], [2.975, 8.571, 18.708], [2.692, 10.218, 17.377], [9.727, 2.037, 22.388], [2.726, 8.539, 20.816], [4.473, 3.333, 22.757], [0.978, 9.951, 21.299], [8.741, 5.394, 15.055], [0.927, 9.524, 19.176], [6.2, 6.375, 14.0], [2.714, 3.795, 15.249], [4.598, 7.299, 18.519], [7.978, 4.703, 21.289], [0.976, 6.137, 22.817], [7.889, 9.784, 19.218], [4.477, 0.894, 22.816], [6.224, 3.293, 20.802], [6.224, 8.54, 20.816], [10.164, 10.009, 17.035], [8.232, 4.586, 19.178], [0.977, 0.893, 22.818], [0.979, 3.332, 22.757], [4.1, 7.783, 15.234], [2.727, 7.284, 22.395], [4.42, 4.395, 19.155], [7.982, 6.137, 22.819], [9.726, 0.56, 21.008], [6.229, 0.566, 21.005], [9.867, 6.898, 17.291], [0.95, 4.281, 19.207], [4.509, 1.909, 18.16], [0.976, 1.87, 18.285], [9.728, 5.815, 21.002], [9.725, 8.537, 20.814], [4.476, 6.138, 22.815], [6.201, 2.895, 18.753], [7.975, 9.951, 21.301], [6.227, 2.041, 22.386], [8.099, 8.038, 14.441], [2.575, 3.204, 18.735], [6.328, 6.805, 16.779], [4.633, 4.715, 15.538], [2.727, 2.042, 22.385], [0.655, 8.014, 15.22], [2.725, 5.817, 21.001], [7.85, 8.942, 16.748], [1.945, 5.922, 15.177], [6.271, 8.67, 18.434], [7.977, 0.892, 22.821], [9.728, 7.283, 22.395], [0.977, 8.578, 22.771], [6.228, 7.286, 22.397], [2.809, 4.358, 17.175], [7.972, 8.577, 22.773], [6.384, 4.379, 17.453], [7.848, 7.239, 18.808], [9.607, 3.818, 15.207], [0.946, 6.716, 16.454], [5.373, 9.806, 16.661], [8.406, 6.459, 12.184], [10.064, 8.12, 10.82], [1.434, 3.916, 11.917], [0.813, 3.451, 15.026], [2.207, 9.8, 13.972], [1.064, 0.185, 17.824], [3.499, 1.833, 15.593], [7.955, 6.394, 13.859], [8.665, 2.666, 14.285], [5.368, 4.848, 13.967], [2.117, 6.423, 12.179], [4.143, 0.67, 16.881], [3.458, 0.704, 14.075], [7.939, 2.007, 18.601]]}, "structure_after_r2SCAN": {"cell_angstrom": [10.5, 10.5, 28.0], "elements": "O Si O O O O Si O O O Si O O O Si O O Si O Si O Si O O O Si O Si Si O Si Si O O O O Si O O O O O Si O O O O O Si Si Si Si O O O O O O O O Si O O Si Si Si O O Si O Si O O Hf O Hf Hf Hf Hf O Hf O Hf Hf O O Hf O Hf O Hf O Hf O O Hf O O O Hf O Hf O O O O O O O O O O Hf O O O O O O O O O O O Hf Hf Hf O Hf O O Hf O O O O Hf O Hf O Hf O O O O Al Al O O Li O O O Al O Al O Al O Al Li O", "tags": "010100001001101001000101011101000010001111011110110101011011111010010011112211221221121212112222111112212221122121222111122212211112121112222121111111111111111111", "positions_angstrom": [[2.121, 7.28, 5.179], [6.903, 9.068, 9.706], [10.264, 1.556, 7.914], [6.505, 3.512, 13.181], [2.691, 8.242, 7.668], [8.355, 8.876, 6.734], [4.831, 10.38, 6.063], [0.05, 10.174, 5.953], [7.675, 1.406, 12.018], [6.27, 8.581, 8.301], [0.687, 0.964, 6.69], [5.992, 9.134, 13.497], [1.357, 2.275, 9.834], [10.127, 7.461, 5.55], [2.486, 7.705, 11.09], [0.096, 8.623, 7.966], [5.405, 4.219, 6.329], [4.7, 6.05, 9.975], [1.073, 3.748, 7.519], [0.381, 2.865, 8.673], [3.674, 9.359, 5.484], [8.616, 3.899, 10.219], [3.021, 3.514, 5.656], [10.219, 9.942, 13.578], [0.8, 4.905, 5.195], [7.922, 2.791, 12.908], [2.277, 7.09, 17.606], [4.271, 1.188, 11.013], [0.868, 6.426, 5.763], [7.939, 5.292, 9.792], [1.425, 3.586, 5.943], [3.498, 0.993, 8.285], [4.831, 1.484, 5.589], [4.603, 10.494, 7.655], [7.636, 0.006, 9.696], [6.742, 6.724, 6.572], [9.913, 8.779, 6.504], [4.023, 2.496, 7.887], [3.385, 0.534, 9.821], [3.767, 4.889, 10.64], [1.249, 1.079, 12.214], [5.968, 6.384, 10.954], [6.857, 8.356, 6.815], [3.71, 7.336, 9.996], [3.75, 8.197, 12.289], [10.001, 3.942, 9.435], [5.734, 9.148, 10.8], [1.055, 6.288, 7.381], [2.828, 4.868, 11.97], [7.588, 6.492, 10.805], [1.317, 7.613, 8.271], [1.168, 10.076, 12.892], [0.813, 2.128, 5.54], [1.378, 8.895, 11.702], [2.126, 0.716, 7.433], [4.392, 0.219, 12.289], [3.385, 2.395, 11.564], [6.137, 9.443, 5.819], [7.848, 2.608, 9.623], [1.289, 7.384, 9.873], [5.044, 9.207, 12.256], [8.765, 3.713, 11.811], [3.77, 4.537, 13.249], [5.452, 5.758, 6.942], [7.236, 1.381, 10.462], [3.242, 7.932, 6.151], [4.287, 6.706, 6.335], [5.645, 1.634, 10.371], [4.372, 2.923, 6.344], [5.309, 5.519, 8.549], [1.761, 2.37, 11.393], [8.009, 7.942, 10.129], [4.906, 9.585, 19.131], [9.918, 2.937, 18.607], [3.015, 3.111, 20.712], [4.766, 4.525, 21.198], [2.697, 7.599, 14.177], [9.651, 8.447, 18.507], [4.765, 9.772, 21.211], [6.52, 5.637, 20.918], [4.933, 5.394, 17.314], [10.014, 3.108, 20.716], [1.265, 4.523, 21.198], [8.329, 5.577, 17.326], [9.657, 3.871, 16.876], [3.015, 0.385, 20.915], [9.68, 9.002, 15.268], [4.764, 8.399, 22.683], [6.331, 8.184, 15.246], [8.261, 3.15, 22.671], [3.249, 8.427, 18.62], [2.953, 10.087, 17.296], [10.016, 1.857, 22.3], [3.014, 8.359, 20.728], [4.762, 3.153, 22.669], [1.266, 9.771, 21.211], [8.96, 5.282, 14.931], [1.212, 9.381, 19.099], [6.395, 6.262, 13.886], [2.915, 3.693, 15.193], [4.853, 7.149, 18.413], [8.267, 4.523, 21.201], [1.265, 5.957, 22.729], [8.182, 9.612, 19.134], [4.766, 0.714, 22.728], [6.512, 3.113, 20.714], [6.513, 8.36, 20.728], [10.405, 9.846, 16.994], [8.475, 4.412, 19.082], [1.266, 0.713, 22.73], [1.268, 3.152, 22.669], [4.293, 7.671, 15.165], [3.016, 7.104, 22.307], [4.702, 4.238, 19.066], [8.271, 5.957, 22.732], [10.015, 0.38, 20.92], [6.517, 0.386, 20.918], [10.089, 6.772, 17.202], [1.232, 4.12, 19.12], [4.804, 1.772, 18.078], [1.243, 1.723, 18.185], [10.017, 5.635, 20.914], [10.013, 8.357, 20.726], [4.765, 5.958, 22.727], [6.51, 2.763, 18.657], [8.264, 9.771, 21.213], [6.516, 1.861, 22.298], [8.29, 7.926, 14.361], [2.853, 3.043, 18.655], [6.573, 6.669, 16.672], [4.837, 4.611, 15.451], [3.016, 1.862, 22.297], [0.846, 7.9, 15.16], [3.014, 5.637, 20.913], [8.047, 8.82, 16.674], [2.141, 5.809, 15.116], [6.556, 8.521, 18.344], [8.266, 0.712, 22.733], [10.017, 7.103, 22.307], [1.266, 8.398, 22.683], [6.517, 7.106, 22.309], [3.05, 4.233, 17.114], [8.261, 8.397, 22.685], [6.64, 4.233, 17.33], [8.102, 7.078, 18.722], [9.825, 3.712, 15.097], [1.163, 6.599, 16.389], [5.603, 9.694, 16.554], [8.549, 6.444, 12.072], [10.11, 8.017, 10.9], [1.514, 3.899, 11.908], [1.025, 3.317, 14.901], [2.339, 9.734, 13.952], [1.32, 0.034, 17.74], [3.71, 1.738, 15.555], [8.146, 6.293, 13.767], [8.828, 2.575, 14.197], [5.522, 4.766, 13.873], [2.206, 6.404, 12.162], [4.398, 0.549, 16.813], [3.59, 0.613, 14.072], [8.232, 1.86, 18.463]]}, "run_times": ["melt and quench of 2 cells with the learned potential PET-MAD, 64 runs (162 atoms): 2,732 to 5,122 s each on 4 vCPUs (AMD EPYC, Intel Xeon).", "r²SCAN relaxation, 128 runs (162 atoms): 128 to 1,038 s each on 16 vCPUs (AMD EPYC, Intel Xeon).", "HSE06 single point, 4 runs (162 atoms): 562 to 957 s each on 16 vCPUs (AMD EPYC, Intel Xeon)."]}